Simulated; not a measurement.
{"material": "Pm-3m YZn(110) on Pm-3m SmRh(110)", "family": "joints between two conductors", "design": {"substrate": "SmRh", "film": "YZn", "fit": 1}, "method": "One abrupt interface between two stoichiometric slabs in vacuum, at 0 K, with the film strained to the substrate. Indices are on the axes of each space group's standard setting. Each crystal was relaxed beforehand in r²SCAN+rVV10 in VASP. The learned potential PET-MAD ranked its faces and endings, and with D3 chose the arrangement, and but for magnetic metals and some other magnets set the film's thinning and inner displacements and each slab's far face, which DFT holds as they are. r²SCAN+rVV10 in our DFT code (PAW, 480 eV, dipole correction) relaxed up to 6 Å on each side of the interface, and the same atoms of each slab alone, for up to three pairs of endings. The values are those of the pair with the highest work of separation less the cost of its two cuts, which is the potential's less what the bare slabs gain in DFT.", "check_against_measurements": {"summary": "The works were compared with published values for 30 pairs. The 6 pairs of solid elements, whose values rest on estimated surface energies, were 0.27 J/m² off (root mean square), but the 24 of a metal on a carbide, nitride or boride, mostly measured as liquid drops and then raised by 28% (the median by which the solid metals' calculated surface energies exceed their liquids' measured surface tensions), were 1.3 J/m² too high on average, and their differences hardly beat predicting none (1.15 against 1.26 J/m²). The work functions of 41 faces, nearly all of elements, were 0.31 eV off, and 0.11 eV too low on average. Works between other compounds, and the distance, are unchecked. About a fifth of the library was added after this comparison: most of its magnets, ordered alloys and semimetals, every crystal of over 24 atoms, and those with Pr, Nd or a noble gas.", "properties": {"work of separation": {"bar": "missed, with an error in a change of 1.18 J/m², against a bar of 0.45 and 1.44 for predicting no change", "least_change_taken_as_resolved": "1.45 J/m²"}, "contact potential": {"bar": "missed, with an error in a change of 0.41 eV, against a bar of 0.30 and 0.82 for predicting no change", "least_change_taken_as_resolved": "0.45 eV"}}}, "warnings": ["The 4f electrons of Sm are held in the core, as for a trivalent atom, by pslibrary's PAW files with an added f projector that was set by agreement with VASP.", "Nothing tests how far the two crystals would react in time, or whether this interface could be grown. Other faces, endings or oxygen contents can give very different values."], "caution": "Some of these results are doubtful; see the notes after them.", "substrate": {"formula": "SmRh", "space_group": "Pm-3m", "lattice_lengths_A": [3.468, 3.468, 3.468], "face": "(110)", "cells_in_the_ending": 1, "outer_planes_before_relaxing": "SmRh, SmRh at 2.5 Å", "on_the_relaxed_bare_face": "each element's outermost atom lies at a depth of 0.0 Å for Sm and 0.3 Å for Rh", "bare_work_function_eV": 3.46}, "film": {"formula": "YZn", "space_group": "Pm-3m", "lattice_lengths_A": [3.553, 3.553, 3.553], "face": "(110)", "cells_in_the_ending": 1, "outer_planes_before_relaxing": "YZn, YZn at 2.5 Å", "on_the_relaxed_bare_face": "each element's outermost atom lies at a depth of 0.0 Å for Y and 0.2 Å for Zn", "note": "The lattice lengths are the unstrained crystal's, and the bare levels the strained film's.", "bare_work_function_eV": 3.67}, "fit": "1 cell of YZn(110) on 1 of SmRh(110), with [001] along [001], in 17.0 Å² and 20 atoms; the film is strained by −2.4% and −2.4% in the plane and +1.8% along its normal", "values": {"work_of_separation_J_per_m2": 2.93, "shortest_distance_across_A": 2.93, "contact_potential_eV": 0.22}, "standard_errors": {}, "definitions": {"work_of_separation_J_per_m2": "The energy to part the interface into two relaxed slabs, with the film still strained.", "shortest_distance_across_A": "The shortest distance between an atom of the substrate and one of the film.", "contact_potential_eV": "The film's work function less the substrate's, on the bare faces that join."}, "search": ["the learned potential PET-MAD, with D3's dispersion, relaxed 32 placings, and has a work of separation of 3.16 J/m² for this one", "SmRh ends, before relaxing and in one cell of its face, in SmRh, SmRh at 2.5 Å", "YZn ends, before relaxing and in one cell of its face, in YZn, YZn at 2.5 Å", "the potential has no spin, and was given Y in place of Sm"], "other_endings": [], "bonding": "shortest distance across 2.93 Å (Y–Rh, the film's atom first); contacts within 1.17 times their covalent radii and 0.7 Å of both atoms' shortest: Y–Rh 11.8 per nm² at 2.93 Å, Zn–Sm 11.8 per nm² at 3.19 Å, Y–Sm 11.8 per nm² at 3.45 Å", "structure": {"cell_A": [[3.468, 0.0, 0.0], [0.0, 4.905, 0.0], [0.0, 0.0, 35.84]], "symbols": "Sm Rh Sm Rh Sm Rh Sm Rh Sm Rh Y Zn Y Zn Y Zn Y Zn Y Zn", "substrate_atoms": 10, "positions_from_the_learned_potential_A": [[0.0, 0.0, 6.88], [1.74, 2.44, 7.12], [0.0, 2.45, 9.28], [1.73, 4.9, 9.19], [0.0, 0.0, 11.62], [1.73, 2.45, 11.62], [3.46, 2.45, 13.97], [1.73, 0.0, 13.97], [0.01, 4.9, 16.28], [1.74, 2.45, 16.37], [0.01, 2.46, 28.96], [1.74, 0.0, 28.81], [0.01, 0.0, 26.35], [1.74, 2.46, 26.47], [0.01, 2.46, 23.83], [1.74, 0.01, 23.83], [0.0, 0.0, 21.29], [1.74, 2.46, 21.3], [0.0, 2.45, 18.7], [1.74, 4.9, 18.81]], "relaxed_positions_A": [[0.0, 0.0, 6.88], [1.74, 2.44, 7.12], [0.0, 2.45, 9.28], [1.73, 4.9, 9.19], [0.0, 0.0, 11.62], [1.73, 2.45, 11.62], [3.47, 2.45, 14.06], [1.73, 0.0, 14.06], [0.0, 4.91, 16.47], [1.74, 2.45, 16.54], [0.0, 2.45, 29.22], [1.74, -0.0, 29.07], [0.0, -0.0, 26.61], [1.74, 2.45, 26.73], [0.0, 2.45, 24.09], [1.74, 0.0, 24.09], [0.0, 0.0, 21.55], [1.74, 2.45, 21.46], [0.0, 2.45, 18.9], [1.74, 4.91, 19.15]], "largest_force_eV_per_A": 0.014}, "notes_on_the_results": {"known_limit": "Where our DFT code holds a lanthanide's 4f shell in the core, it uses pslibrary's PAW files with an added f projector. That projector was set by agreement with VASP, so a repeat in VASP isn't wholly independent. "}, "run_times": ["structure search with the learned potential PET-MAD and D3 (20 atoms): 73 s on 16 vCPUs (AMD EPYC).", "r²SCAN+rVV10 relaxation of a slab in our DFT code, 3 runs (10 to 20 atoms): 12 to 79 s each on 16 vCPUs (AMD EPYC, Intel Xeon).", "r²SCAN+rVV10 single point of a slab in our DFT code, 3 runs (10 to 20 atoms): 15 to 32 s each on 16 vCPUs (AMD EPYC)."]}